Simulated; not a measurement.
{"formula": "Mn3Al2Si3", "space_group": "P-1", "property": "relaxed structure and formation energy", "method": {"name": "r²SCAN", "program": "dft", "known_error": "On magnetic metals in our tests, it missed measured formation enthalpies by 0.08 eV per atom and volumes by 2% on average. Its competing phases and elements may have used one too. Put on one zero, their energies agreed within 0.13 meV per atom in nine of ten, but about one magnetic run in fifty ended in another state."}, "notes": ["A learned potential took the relaxation's first steps, and DFT finished it. No distortion of lower symmetry was looked for, except any that an order of spins or orbitals brings, so the crystal may be unstable against one.", "The hull is built from a list of measured and predicted phases of these elements, in the same method. Most of those were relaxed by a learned potential and then loosely by DFT, which in a few left the potential's cell as it was.", "In our tests the cohesive energies of 22 transition metals missed by 0.4 eV per atom on average, and a compound carries its elements' errors in proportion.", "The states at the Fermi level are averaged over about 0.1 eV.", "A label such as Mn1 counts that element's sites, in the structure's order.", "The formation energy is relative to antiferromagnetic δ-Mn (lower in r²SCAN than its usual form), fcc Al and diamond Si.", "Our list of phases has no other structure of this formula, so none was compared.", "r²SCAN can give a metal moments that are too large, or that the real one lacks, and can choose the wrong order."], "caution": "Some of these results are doubtful; see the notes after them.", "values": {"formation_energy_eV_per_atom": -0.244, "energy_above_hull_meV_per_atom": 78, "cohesive_energy_eV_per_atom": 4.1, "band_gap_eV": 0.0, "states_at_fermi_level_per_eV_per_atom": 0.31, "unenhanced_sommerfeld_coefficient_mJ_per_K2_per_mol_of_atoms": 0.73, "density_g_per_cm3": 4.94, "volume_Å3_per_atom": 12.72, "magnetic_order": "antiferromagnetic", "kind_of_order_is_decided_in_this_method": true, "net_moment_μB_per_formula_unit": 0.0, "dimensions_of_bonding": 3, "is_polar": false, "nearest_neighbours_Å": {"Mn–Si": 2.29, "Mn–Al": 2.4}, "neighbours": {"Mn1": "6 Si at 2.34 to 2.64 Å, 2 Al at 2.55 and 2.64 Å and 4 Mn at 2.73 to 3.01 Å", "Mn2": "3 Si (1 at 2.34, 1 at 2.36 and 1 at 2.41 Å), 5 Al at 2.40 to 2.52 Å and 4 Mn at 2.64 to 3.02 Å", "Mn3": "6 Si at 2.29 to 2.51 Å, 3 Al (1 at 2.60, 1 at 2.70 and 1 at 3.01 Å) and 4 Mn at 2.64 to 3.02 Å", "Al1": "5 Mn at 2.46 to 2.70 Å, 7 Si at 2.63 to 3.18 Å and 2 Al at 2.79 and 2.88 Å", "Al2": "4 Mn at 2.40 to 2.60 Å, 4 Si at 2.44 to 3.09 Å and 3 Al (1 at 2.57, 1 at 2.79 and 1 at 2.88 Å) [1 more Mn at 3.01 Å]", "Si1": "6 Mn at 2.36 to 2.51 Å, 3 Al (1 at 2.44, 1 at 2.66 and 1 at 2.95 Å) and 2 Si at 2.69 and 2.93 Å", "Si2": "4 Mn at 2.29 to 2.55 Å, 2 Si at 2.42 and 2.43 Å and 3 Al (1 at 2.63, 1 at 3.01 and 1 at 3.18 Å) [3 more Si at 2.93 to 3.12 Å]", "Si3": "5 Mn at 2.34 to 2.64 Å, 1 Si at 2.49 Å and 5 Al at 2.82 to 3.11 Å"}, "lowest_mixture_of_other_formulas": [{"formula": "MnAlSi", "space_group": "P4/nmm", "share_of_atoms": 0.75, "formation_energy_eV_per_atom": -0.319, "structure_is_from": "our own calculations"}, {"formula": "MnSi", "space_group": "P2_13", "share_of_atoms": 0.25, "formation_energy_eV_per_atom": -0.332, "structure_is_from": "the Materials Project"}], "energy_above_that_mixture_meV_per_atom": 78}, "structure": {"cell": {"a": 4.698, "b": 6.312, "c": 7.54, "alpha": 99.7, "beta": 106.91, "gamma": 101.34}, "sites": [["Mn", "2i", 0.0201, 0.3006, 0.4077], ["Mn", "2i", 0.1263, 0.3269, 0.0625], ["Mn", "2i", 0.3867, 0.0451, 0.2292], ["Al", "2i", 0.0783, 0.6617, 0.275], ["Al", "2i", 0.4084, 0.6787, 0.0213], ["Si", "2i", 0.1658, 0.9882, 0.8817], ["Si", "2i", 0.2754, 0.046, 0.5278], ["Si", "2i", 0.4541, 0.5645, 0.6525]], "relaxed_in": "r²SCAN", "before_relaxation": {"source": "a guess, made by putting other elements into another crystal's structure, and relaxing or resizing it with learned potentials", "space_group": "P-1", "cell": {"a": 4.635, "b": 6.357, "c": 7.541, "alpha": 101.55, "beta": 107.06, "gamma": 100.62}, "sites": [["Mn", "2i", 0.0247, 0.3002, 0.4065], ["Mn", "2i", 0.1192, 0.3184, 0.055], ["Mn", "2i", 0.3652, 0.0359, 0.2317], ["Al", "2i", 0.0504, 0.648, 0.2733], ["Al", "2i", 0.4279, 0.6746, 0.0637], ["Si", "2i", 0.194, 0.9795, 0.8932], ["Si", "2i", 0.2761, 0.0449, 0.5301], ["Si", "2i", 0.4627, 0.5769, 0.655]]}}, "notes_on_the_results": {"notes": ["Against the structure on which the magnetic orders were first compared, the lowest one's relaxation strains the crystal by up to 3.7% and shifts atoms by up to 0.42 Å."]}, "run_times": {"relaxation_and_ground_state": ["The learned potential PET-OMat, first guess at the structure, which DFT may not use (16 atoms): 10 s on 4 vCPUs (AMD EPYC).", "r²SCAN single point, 55 runs: from 8 s (16 atoms, 240 k-points, light settings) to 1.9 min (32 atoms, 288 k-points, spin-polarised) on 16 vCPUs, summing to 30 min.", "r²SCAN relaxation, 12 runs (spin-polarised): from 35 s (16 atoms, 216 k-points, 7 steps) to 4.0 min (32 atoms, 120 k-points, 17 steps) on 16 vCPUs (AMD EPYC), summing to 18 min.", "r²SCAN single point, 15 runs (spin-polarised, light settings): from 39 s to 7.7 min (both of those: 16 atoms, 240 k-points) on 16 vCPUs, summing to 45 min.", "r²SCAN single point with band energies (32 atoms, 252 k-points, bands at 346 k-points, spin-polarised): 2.5 min on 16 vCPUs (AMD EPYC).", "Together these used 25 vCPU-hours."]}}